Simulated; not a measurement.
{"formula": "ZrSiO4", "space_group": "I4_1/a", "property": "band gap", "method": {"name": "HSE06, without phonons or spin–orbit coupling, but for the values that name the coupling", "program": "dft"}, "notes": ["HSE06's band edges were sought on its k-mesh, at points where the ground state's bands lie at or near their edges, and where its own levels pointed to a narrower gap. So a place that symmetry doesn't fix is usually taken from those bands, and is only rough.", "Coordinates of k are in the reciprocal axes of the conventional cell.", "The remaining notes are on the crystal's structure and ground state.", "The measured crystal that matches it was made under high pressure, and may be only metastable at normal pressure.", "A real form can lie above another if it is made at high pressure or temperature. DFT can also misrank two forms, as r²SCAN puts rutile above anatase, and hcp Co above bcc."], "structure": {"origin_choice": 2, "cell": {"a": 4.739, "c": 10.534}, "sites": [["Zr", "4a", 0, 0.25, 0.125], ["Si", "4b", 0, 0.25, 0.625], ["O", "16f", 0.157, 0.0087, 0.2977]], "relaxed_in": "r²SCAN", "starting_structure": "a measured one from the Crystallography Open Database"}, "values": {"band_gap_eV": 5.98, "gap_type": "indirect", "valence_top_at": "Γ", "conduction_bottom_at": "near k = (0.39, 0.39, 0.89)", "least_direct_gap_eV": 6.09, "least_direct_gap_at": "Γ", "band_gap_with_spin_orbit_eV": 5.97}, "measured": ["Measured on ZrSiO4 (amorphous): band gap 6.0 eV.", "Measured on ZrSiO4 (body-centred tetragonal, I41/amd): band gap 6.5 eV (approximate experimental value).", "Measured on ZrSiO4 (I41/amd): band gap 7.1 eV (estimate from synchrotron-excited luminescence spectra)."], "ground_state": {"method": "r²SCAN", "program": "dft", "energy_above_hull_meV_per_atom": 69, "band_gap_eV": 4.75, "magnetic_order": "none"}, "notes_on_the_results": {"notes": ["The gap with spin–orbit coupling is HSE06's, less the 0.01 eV that the coupling takes from the gap in r²SCAN on this structure.", "The remaining notes are on the crystal's structure and ground state.", "The crystal lies 69 meV per atom above another structure of this formula, a measured one (COD 9002555) in space group I4_1/amd."], "on_the_method": {"known_error": "In our tests on crystals other than halides to which it gave 4 to 6 eV, HSE06 missed 14 measured band gaps by 0.4 eV on average, nearly always too narrow, and 28 edges of absorption by as much, either way."}}, "run_times": {"this_property": ["HSE06 single point with band energies (12 atoms, 4×4×4 k-mesh, bands at 2 k-points): 28 s on 16 vCPUs (AMD EPYC).", "r²SCAN+SOC single point with band energies (12 atoms, 75 k-points, with a search for the band edges): 81 s on 16 vCPUs (AMD EPYC).", "Together these used 29 vCPU-minutes.", "Of these, the runs added for a study of the band edges with spin–orbit coupling used 22 vCPU-minutes."]}}